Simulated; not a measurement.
{"formula": "Mg2NiPt", "space_group": "Fm-3m", "property": "optical response and colour of a metal", "method": {"name": "r²SCAN", "program": "dft", "known_error": "In our tests on 21 metals, its reflectance near 633 nm missed the measured one by 4 percentage points in the median, but by 19 to 28 in copper, TiN and AuAl₂, and in an earlier test by 38 in VN."}, "notes": ["The spectrum is that of independent particles, without local fields or spin–orbit coupling. The free electrons' damping isn't calculated, but taken as 0.1 eV. The transitions between bands are smeared by 0.1 eV, and their lifetimes, which would smooth peaks and dips, are left out.", "A reflectance is a flat surface's at normal incidence, and the colour is that of its mirror reflection in daylight. They and ε are means over polarisations. The film is free-standing and has that mean ε, and the sunlight is AM1.5G. The sphere is far smaller than the wavelength, and a value for a range is a mean over photon energy.", "These are the figures of the magnetic order that is given, and can change much with that order. The plasma energy and colour can be far off if the moments are false. Its magnetic order, with its orbitals, has less symmetry than the structure, and so adds to any difference between polarisations. Domains, or warmth, would average that part out.", "The lowest plasmon is taken as the first energy at which ε₁ rises through zero with an ε₂ under 2, or under 5 if that zero is sharp. The strongest peak of energy loss can lie far higher. Over 8 eV ε₁ often grazes zero, so the plasmon can be many eV wide, and another zero could have counted. Its energy hasn't been tested against measurement.", "The remaining notes are on the crystal's structure and ground state.", "r²SCAN can give a metal moments that are too large, or that the real one lacks, and can choose the wrong order."], "caution": "The crystal's structure or ground state is in some doubt; see the notes after the results.", "values": {"unscreened_plasma_energy_of_free_electrons_eV": 4.56, "polarisation_of_plasmon_and_onset": "in the direction in which the crystal conducts best", "lowest_plasmon_eV": 14.98, "interband_onset_eV": null, "reflectance_percent": {"450 nm": 57, "550 nm": 63, "633 nm": 68, "650 nm": 68}, "permittivity_at_633_nm": {"ε1": -12, "ε2": 16}, "interband_ε2": {"0.5 eV": 165, "0.75 eV": 76, "1 eV": 37, "1.25 eV": 31, "1.5 eV": 23, "2 eV": 15, "3 eV": 9.2, "5 eV": 4.8}, "plasmonic_quality_−ε1/ε2_at_633_nm": 0.76, "colour_CIELAB": {"L*": 84, "a*": 2, "b*": 6, "C*": 6}, "sunlight_absorbed_by_an_opaque_piece_percent": 30, "daylight_through_a_10_nm_film_percent": 30, "width_of_hyperbolic_range_eV": null, "absorption_of_a_small_sphere_in_water_um2_per_um3": {"400 to 700 nm": 20, "700 to 1350 nm": 3.8}, "mean_interband_ε2_from_800_to_2500_nm": 58}, "structure": {"cell": {"a": 6.171}, "sites": [["Mg", "8c", 0.25, 0.25, 0.25], ["Ni", "4a", 0, 0, 0], ["Pt", "4b", 0.5, 0.5, 0.5]], "relaxed_in": "r²SCAN", "starting_structure": "a calculated one from the Alexandria database"}, "ground_state": {"method": "r²SCAN", "program": "dft", "energy_above_hull_meV_per_atom": 46, "magnetic_order": "antiferromagnetic", "kind_of_order_is_decided_in_this_method": false}, "notes_on_the_results": {"notes": ["The free electrons' plasma energy is 4.56 eV (5.1 along a, 5.1 along b and 3.4 along c). The plasmon is given for light polarised in the direction in which the crystal conducts best. That polarisation's ε₁ first rises through zero at 6.96 eV, but with an ε₂ of 2.7 that is too damped to count as a plasmon. With such a loss a zero counts only if its width is under a fifth of its energy, and this one's width is more than that energy. The lowest zero that is sharp, or has little loss, is the plasmon at 14.98 eV.", "Up to 8 eV, the mean ε₂ of the transitions between bands has a local peak of 165 at 0.5 eV. For light polarised in the direction in which the crystal conducts best, the ε₂ of the transitions between bands is already over 1 at 0.3 eV, the lowest energy that is looked at, so no onset is given. A clear window, in which it stays under 1 just above the plasmon, is looked for only where the plasmon lies under 5 eV.", "At 633 nm, depending on the polarisation, the reflectance runs from 67 to 70%, a contrast of 3 points.", "The absorption of a small sphere of it in water has no strong, clear peak between 0.5 and 5 eV, but rises to 109 μm² per μm³ by 5 eV. The sphere's plasmon needs ε₁ near −3.5 and a small ε₂.", "From 0.3 eV, the lowest energy that is looked at, to 0.55 eV, ε₁ is negative for one polarisation and positive for another, and that is the widest of several such stretches. But to count as hyperbolic it has to be larger in size than ε₂ in both, and no such range is 0.05 eV wide. Within that stretch it comes nearest at 0.36 eV, where ε is −74 + 183i along a and 61 + 160i along c.", "The order of its spins splits polarisations that the structure makes alike, so its contrast between polarisations and any hyperbolic range may owe something to that order, and aren't given as values.", "The remaining notes are on the crystal's structure and ground state.", "The magnetic order is undecided, since the lowest states are too close to rank with confidence.", "In its magnetic order, a distortion strains the crystal by up to 0.5%, which is averaged out in the structure that is given."]}, "run_times": {"this_property": ["r²SCAN single point with independent-particle optics (8 atoms, 2,048 k-points, 116 bands, k·p interpolation between the k-points, spin-polarised): 98 s on 16 vCPUs (AMD EPYC)."]}}